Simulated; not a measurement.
{"material": "amorphous Al₅₁Si₄₉ oxynitride with 22% N", "nominal_atomic_percent": {"Al": 19.83, "N": 13.45, "O": 47.67, "Si": 19.05}, "how_its_cells_were_made": "The learned potential PET-MAD-S 1.6 cooled 6 melts of about 100 atoms (starting temperature 3700 to 4400 K) at 81 to 98 K/ps, with its pressure corrected to DFT's, to 45% of their starting temperature, and then to 300 K in a few ps. VASP, in r²SCAN+rVV10 without spin, then relaxed each glass's atoms and volume at 0 K. Springs kept the hot anions from pairing. So fast a quench leaves more disorder than a real glass has, and the composition may really crystallise or unmix.", "cell": "Number 3 of 6. One cell's values scatter about the glass's.", "atoms_in_the_cell": {"Al": 19, "N": 13, "O": 47, "Si": 19}, "structure": {"method": "A learned potential's quench, last relaxed in r²SCAN+rVV10 by our DFT code.", "cubic_cell_side_angstrom": 10.468, "positions_angstrom": {"Al": [[5.72, 0.89, 5.9], [2.04, 8.0, 5.43], [9.01, 9.33, 9.91], [10.01, 1.76, 2.34], [0.16, 7.39, 7.99], [3.09, 1.41, 2.68], [9.15, 6.07, 3.9], [0.95, 5.59, 10.26], [2.47, 0.4, 6.59], [8.07, 3.29, 4.92], [0.27, 8.32, 2.81], [9.5, 0.9, 5.58], [4.03, 4.28, 1.91], [8.5, 5.5, 9.33], [5.75, 8.47, 4.47], [3.2, 0.18, 10.39], [7.78, 6.42, 6.83], [1.78, 5.09, 4.31], [5.66, 7.01, 8.47]], "N": [[5.6, 3.02, 7.99], [1.55, 6.89, 0.93], [0.47, 8.12, 6.39], [2.44, 5.99, 5.84], [6.82, 5.61, 8.59], [6.64, 2.14, 4.85], [6.36, 0.48, 7.6], [8.08, 4.67, 3.64], [2.14, 8.1, 3.39], [3.19, 2.78, 1.56], [6.8, 6.33, 1.6], [9.66, 2.11, 4.14], [4.16, 7.63, 1.9]], "O": [[6.12, 1.62, 2.09], [9.23, 7.27, 2.57], [5.43, 7.68, 10.02], [4.5, 5.36, 0.67], [4.62, 4.37, 5.88], [8.97, 2.34, 6.53], [2.49, 9.12, 10.05], [10.04, 9.25, 4.13], [3.91, 1.63, 6.48], [2.96, 9.36, 5.97], [8.06, 8.7, 0.75], [8.6, 7.18, 5.33], [3.34, 10.36, 1.75], [6.94, 1.66, 10.01], [8.13, 9.17, 8.46], [6.31, 9.66, 5.63], [6.98, 8.39, 3.25], [4.23, 1.81, 3.9], [2.87, 5.36, 2.89], [9.93, 0.31, 9.71], [1.76, 3.4, 4.64], [5.56, 4.0, 2.89], [4.98, 6.92, 4.97], [1.74, 0.33, 8.14], [0.03, 8.21, 9.55], [0.46, 9.3, 1.38], [1.37, 6.1, 8.45], [8.47, 3.77, 8.51], [1.79, 1.4, 10.37], [7.43, 3.67, 1.12], [0.27, 2.47, 8.58], [2.78, 3.82, 7.57], [9.15, 6.46, 7.93], [1.88, 4.16, 10.17], [7.5, 4.61, 6.31], [6.66, 7.82, 7.16], [0.92, 1.09, 5.78], [4.54, 9.56, 3.83], [0.26, 4.37, 6.9], [8.73, 9.85, 6.15], [4.33, 6.44, 7.55], [0.37, 5.98, 4.01], [9.73, 5.48, 10.45], [8.62, 1.25, 1.52], [4.46, 0.93, 9.54], [0.38, 2.97, 1.46], [1.39, 1.18, 3.19]], "Si": [[5.68, 2.34, 3.49], [3.6, 9.01, 2.71], [4.21, 5.98, 6.02], [5.83, 1.44, 8.85], [7.31, 2.03, 1.06], [7.06, 4.75, 2.31], [2.65, 6.86, 2.2], [7.74, 7.77, 2.0], [4.19, 3.22, 6.98], [0.89, 2.1, 4.46], [6.89, 4.13, 7.83], [9.77, 3.25, 7.62], [1.76, 5.05, 7.23], [7.17, 9.51, 7.2], [1.79, 2.93, 0.68], [5.26, 6.78, 0.87], [1.21, 8.43, 0.24], [0.72, 1.03, 9.13], [9.6, 8.54, 5.51]]}}, "density": {"method": "The volume that VASP's r²SCAN+rVV10 gave after the learned potential's quench.", "known_error": "It was 4% from the measured density (root mean square) in 45 oxide glasses and dense films.", "g_per_cm3": 2.87}, "thermal_conductivity": {"method": "Calculated by the harmonic theory of Allen and Feldman, in r²SCAN+rVV10 without spin, by our plane-wave PAW DFT code. That relaxed the cell's atoms again at its volume, to 0.003 eV/Å, and found its force constants by perturbation theory, at 500 eV and Γ. They were interpolated to 4×4×4 wavevectors, with the long-ranged forces of the Born charges. A mode's diffusivity sums its couplings to the others by the heat flux, and we gave that sum's delta function a Gaussian's standard deviation of 1.6 meV, which is four spacings of the lower half of the modes. The modes have Bose–Einstein statistics, and the structure is frozen at every temperature. Anharmonicity, the long free paths of sound waves, any electrons' heat and a film's interfaces are left out.", "known_error": "It usually reads low, and it failed its check on films. For about 55 bulk oxide glasses at room temperature, it gave a median 0.8 of the measured value, and 0.65 to 1.1 for eight in ten. About a quarter of those were measured as diffusivities, which we multiplied by our own heat capacities. For 19 oxide and nitride films the median was 0.8 too, but that range was 0.5 to 1.6, and it predicted the changes between one laboratory's films no better than assuming none. In–Zn and In–Ga–Zn oxides read 0.45 to 0.75, and no oxide of Hf or Zr could be checked. Other temperatures are nearly unchecked, and the cold values can be much lower still, as Si₃N₄'s was at 100 K.", "at_300_k_w_per_m_k": 1.16, "along_x_y_and_z_at_300_k_w_per_m_k": [1.17, 1.14, 1.16], "by_temperature_w_per_m_k": {"100 K": 0.501, "150 K": 0.748, "200 K": 0.927, "250 K": 1.06, "300 K": 1.16, "400 K": 1.29, "500 K": 1.37, "600 K": 1.42}}, "dielectric_response": {"method": "Perturbation theory in r²SCAN+rVV10 by our DFT code, on a shifted 2×2×2 mesh, with the ions' part from the harmonic modes at Γ. One soft mode can dominate that part in a cell.", "known_error": "These weren't themselves checked against measurements. In 356 oxide cells both constants were a median 2% above those of a method in VASP, whose static constant erred by about 25% against measured oxides. That one was 1.6 to 1.8 times too high for five of nine films with much La or Zr, and only 0.4 to 0.6 of the four highest measured constants, those of Nb₂O₅, SrTa₂O₆, LaLuO₃ and a bismuth borate.", "electronic_dielectric_constant": 2.88, "static_dielectric_constant": 7.06, "mean_born_charges_e": {"Al": 2.77, "N": -2.12, "O": -1.8, "Si": 3.14}}, "run_times": ["r²SCAN+rVV10 relaxation, perturbation theory with a field and Allen–Feldman sums in our DFT code (98 atoms): 332 s on 16 vCPUs (AMD EPYC)."]}